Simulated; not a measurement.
{"material": "amorphous Hf₅₈Si₄₂ oxide", "nominal_atomic_percent": {"Hf": 19.33, "O": 66.67, "Si": 14.0}, "how_its_cells_were_made": "The learned potential PET-MAD-S 1.6 cooled 6 melts of about 100 atoms (starting temperature 4100 to 4500 K) at 90 to 99 K/ps, with its pressure corrected to DFT's, to 45% of their starting temperature, and then to 300 K in a few ps. VASP, in r²SCAN+rVV10 without spin, then relaxed each glass's atoms and volume at 0 K. Springs kept the hot anions from pairing. So fast a quench leaves more disorder than a real glass has, and the composition may really crystallise or unmix.", "cell": "Number 1 of 6. One cell's values scatter about the glass's.", "atoms_in_the_cell": {"Hf": 19, "O": 66, "Si": 14}, "structure": {"method": "A learned potential's quench, last relaxed in r²SCAN+rVV10 by our DFT code.", "cubic_cell_side_angstrom": 10.997, "positions_angstrom": {"Hf": [[8.06, 2.99, 8.01], [9.13, 5.6, 5.02], [7.15, 0.72, 5.68], [10.34, 10.77, 6.28], [7.98, 5.56, 1.23], [10.24, 7.67, 10.77], [0.51, 7.31, 7.58], [2.67, 5.03, 6.13], [6.01, 4.57, 6.35], [2.76, 0.43, 10.99], [6.54, 1.33, 10.96], [10.3, 4.47, 9.89], [10.21, 2.15, 4.12], [6.76, 8.3, 10.51], [7.33, 8.49, 6.63], [7.62, 8.19, 3.3], [8.23, 10.59, 8.67], [4.72, 9.5, 4.79], [4.32, 2.05, 4.54]], "O": [[0.25, 8.5, 1.28], [0.07, 3.08, 0.14], [4.33, 5.9, 6.92], [5.36, 7.7, 4.02], [7.55, 1.54, 1.6], [4.61, 10.14, 2.92], [6.36, 2.02, 3.88], [6.52, 6.7, 2.17], [8.35, 7.61, 0.44], [5.96, 5.21, 4.43], [4.17, 3.56, 5.86], [0.64, 1.8, 2.85], [2.73, 7.14, 10.51], [1.59, 4.72, 10.18], [7.75, 1.49, 9.37], [9.11, 9.39, 6.94], [2.14, 6.17, 8.18], [0.57, 10.32, 3.5], [2.82, 9.08, 4.72], [5.68, 3.08, 10.62], [10.52, 6.4, 9.12], [6.79, 10.47, 7.25], [6.57, 6.63, 7.27], [6.6, 2.51, 6.52], [0.91, 0.11, 10.49], [10.52, 3.89, 5.26], [3.19, 9.8, 9.78], [6.25, 4.19, 8.4], [0.6, 8.69, 9.18], [9.93, 5.7, 0.49], [4.14, 5.02, 9.67], [6.92, 4.04, 1.92], [5.07, 0.4, 5.45], [8.69, 3.16, 3.46], [10.15, 3.39, 7.93], [5.05, 8.54, 6.65], [6.83, 10.32, 10.22], [2.64, 0.97, 4.3], [0.64, 9.1, 6.22], [3.96, 3.1, 2.9], [9.59, 9.7, 10.17], [4.88, 0.26, 0.63], [4.07, 5.74, 2.58], [1.55, 3.73, 7.06], [7.61, 8.45, 8.75], [4.74, 8.62, 0.48], [8.05, 7.33, 5.14], [8.69, 1.12, 7.08], [1.99, 4.31, 1.66], [0.21, 1.67, 5.99], [8.06, 4.54, 6.33], [1.88, 6.95, 5.92], [6.48, 5.8, 10.63], [6.76, 9.35, 1.66], [6.95, 9.63, 4.78], [8.8, 6.15, 3.04], [2.68, 2.39, 10.89], [8.45, 4.0, 9.8], [2.3, 4.73, 4.23], [9.14, 0.56, 4.7], [10.3, 6.43, 6.34], [2.38, 0.02, 1.8], [4.83, 7.72, 9.1], [0.6, 7.81, 3.81], [9.35, 9.04, 3.04], [10.6, 0.06, 8.26]], "Si": [[0.13, 3.18, 6.64], [7.31, 2.7, 2.72], [3.09, 4.45, 2.84], [1.61, 3.49, 0.33], [5.07, 7.2, 7.53], [5.25, 9.9, 1.51], [5.42, 6.24, 3.3], [5.7, 4.54, 9.9], [1.64, 0.53, 3.12], [10.93, 8.93, 2.81], [2.71, 5.75, 9.64], [3.72, 8.38, 10.18], [0.04, 10.19, 9.55], [1.51, 8.27, 5.06]]}}, "density": {"method": "The volume that VASP's r²SCAN+rVV10 gave after the learned potential's quench.", "known_error": "It was 4% from the measured density (root mean square) in 45 oxide glasses and dense films.", "g_per_cm3": 6.04}, "thermal_conductivity": {"method": "Calculated by the harmonic theory of Allen and Feldman, in r²SCAN+rVV10 without spin, by our plane-wave PAW DFT code. That relaxed the cell's atoms again at its volume, to 0.003 eV/Å, and found its force constants by perturbation theory, at 500 eV and Γ. They were interpolated to 4×4×4 wavevectors, with the long-ranged forces of the Born charges. A mode's diffusivity sums its couplings to the others by the heat flux, and we gave that sum's delta function a Gaussian's standard deviation of 1.3 meV, which is four spacings of the lower half of the modes. The modes have Bose–Einstein statistics, and the structure is frozen at every temperature. Anharmonicity, the long free paths of sound waves, any electrons' heat and a film's interfaces are left out.", "known_error": "It usually reads low, and it failed its check on films. For about 55 bulk oxide glasses at room temperature, it gave a median 0.8 of the measured value, and 0.65 to 1.1 for eight in ten. About a quarter of those were measured as diffusivities, which we multiplied by our own heat capacities. For 19 oxide and nitride films the median was 0.8 too, but that range was 0.5 to 1.6, and it predicted the changes between one laboratory's films no better than assuming none. In–Zn and In–Ga–Zn oxides read 0.45 to 0.75, and no oxide of Hf or Zr could be checked. Other temperatures are nearly unchecked, and the cold values can be much lower still, as Si₃N₄'s was at 100 K.", "at_300_k_w_per_m_k": 0.616, "along_x_y_and_z_at_300_k_w_per_m_k": [0.599, 0.631, 0.618], "by_temperature_w_per_m_k": {"100 K": 0.323, "150 K": 0.431, "200 K": 0.511, "250 K": 0.571, "300 K": 0.616, "400 K": 0.678, "500 K": 0.717, "600 K": 0.741}}, "dielectric_response": {"method": "Perturbation theory in r²SCAN+rVV10 by our DFT code, on a shifted 2×2×2 mesh, with the ions' part from the harmonic modes at Γ. One soft mode can dominate that part in a cell.", "known_error": "These weren't themselves checked against measurements. In 356 oxide cells both constants were a median 2% above those of a method in VASP, whose static constant erred by about 25% against measured oxides. That one was 1.6 to 1.8 times too high for five of nine films with much La or Zr, and only 0.4 to 0.6 of the four highest measured constants, those of Nb₂O₅, SrTa₂O₆, LaLuO₃ and a bismuth borate.", "electronic_dielectric_constant": 3.24, "static_dielectric_constant": 9.98, "mean_born_charges_e": {"Hf": 4.62, "O": -2.08, "Si": 3.54}}, "run_times": ["r²SCAN+rVV10 relaxation, perturbation theory with a field and Allen–Feldman sums in our DFT code (99 atoms): 731 s on 16 vCPUs (AMD EPYC)."]}